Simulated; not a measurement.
{"formula": "EuCuSeF", "space_group": "P4/nmm", "property": "orbital make-up of the electronic states", "method": {"name": "r²SCAN, with Löwdin's projections of the states", "program": "our DFT code", "known_error": "In our tests on 61 crystals, our DFT code and VASP agreed within 0.05 eV on a centre and 1 point on a share nine times in ten, but another choice of orbitals often changes a share by 10 to 60% of itself, and typically moves a centre by 0.1 eV, or by 0.3 for an early metal's d and 0.7 for a metal's p."}, "notes": ["Our DFT code projects the states on free atoms' orbitals, made orthogonal by Löwdin's method, and our own script averages over energy, so counts and shares are approximate.", "A shell's centre is the mean energy of the middle 80% of its filled states, over all its element's atoms, and its marks are the means around their 10% and 90% points. Its count includes its share of the bonds, so a formally empty shell has one too.", "What a shell has below the lowest energy that is counted, as in the 2s bands of N, O and F, is left out, so its count can be short.", "Energies are from the valence-band top, and states are counted down to −12 eV. A shell may have gaps between its marks, so its centre is a mean and needn't be a level. Weight in a distant band can pull a mark far out, and the centre too.", "The shares of the highest filled and the lowest empty state are means over any states that are degenerate with them. Those within 0.3 eV can differ, since a flatter band nearby can outweigh that state.", "The d shell of Eu is wide enough to take in part of the neighbours' states, so its weight in the filled states can be too high.", "These states are calculated without spin–orbit coupling, which would split Eu 4f and Se 4p.", "The remaining notes are on the crystal's structure and ground state.", "r²SCAN can make the volume of a compound of divalent Eu 5% too small.", "r²SCAN puts europium's filled 4f states too high, so the real gap may be much wider than r²SCAN's.", "r²SCAN can choose the wrong magnetic order, or give one to a crystal that really has none."], "caution": "Some of these results are doubtful; see the notes after them.", "values": {"filled_shells": {"Eu 5d": {"electrons_per_atom": 0.9, "centre_eV": -5.68, "lower_mark_eV": -8.0, "upper_mark_eV": -1.8}, "Eu 4f": {"electrons_per_atom": 7.0, "centre_eV": -0.13, "lower_mark_eV": -0.2, "upper_mark_eV": 0.0}, "Cu 3d": {"electrons_per_atom": 9.8, "centre_eV": -3.36, "lower_mark_eV": -5.0, "upper_mark_eV": -2.2}, "Se 4p": {"electrons_per_atom": 4.8, "centre_eV": -4.92, "lower_mark_eV": -6.8, "upper_mark_eV": -2.1}, "F 2p": {"electrons_per_atom": 5.5, "centre_eV": -7.5, "lower_mark_eV": -8.1, "upper_mark_eV": -6.8}}, "shares_within_0.3_eV_of_the_valence_band_top_percent": {"Eu 4f": 98, "Eu 5d": 1}, "shares_within_0.3_eV_of_the_conduction_band_bottom_percent": {"Se 4p": 12, "Eu 5d": 3, "Eu 4f": 2, "F 2p": 1, "the rest": 82}, "shares_of_the_highest_filled_state_percent": {"Eu 4f": 97, "F 2p": 1, "Se 4p": 1, "Eu 5d": 1}, "shares_of_the_lowest_empty_state_percent": {"Se 4p": 9, "Eu 5d": 1, "Eu 4f": 1, "the rest": 89}, "other_spins_edge_below_the_valence_band_top_eV": 1.33, "other_spins_edge_above_the_conduction_band_bottom_eV": 0.37, "top_and_bottom_have_opposite_spins": false}, "structure": {"origin_choice": 2, "cell": {"a": 4.016, "c": 8.786}, "sites": [["Eu", "2c", 0.25, 0.25, 0.3337], ["Cu", "2a", 0.75, 0.25, 0], ["Se", "2c", 0.25, 0.25, 0.8285], ["F", "2b", 0.75, 0.25, 0.5]], "relaxed_in": "r²SCAN", "starting_structure": "a calculated one from the Materials Project"}, "ground_state": {"method": "r²SCAN", "program": "our DFT code", "energy_above_hull_meV_per_atom": 42, "magnetic_order": "ferromagnetic", "kind_of_order_is_decided_in_this_method": false}, "notes_on_the_results": {"notes": ["The rest of the states lies in shells that aren't named, such as most elements' outer s, or in no orbital, as between the atoms. At the conduction-band bottom it is so large that the named shells are a poor description. Most metals' empty p shells aren't projected on, so their neighbours' counts and shares take in part of that weight.", "The remaining notes are on the crystal's structure and ground state.", "Going by its formulas, the lowest mixture of competing phases holds more trivalent Eu than the crystal does. r²SCAN binds that ion too weakly, and so puts the crystal too low against that mixture.", "The magnetic order is undecided, since the lowest states are too close to rank with confidence.", "The gap depends on the order: in r²SCAN and on the same k-points, another state, with opposed spins and no net moment, has a gap that is 0.15 eV wider."]}, "run_times": {"this_property": ["Our DFT code, r²SCAN single point with density of states (8 atoms, 196 k-points, 1,372-point k-mesh for the density of states, spin-polarised): 40 s on 16 vCPUs (Intel Xeon)."]}}